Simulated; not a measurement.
{"formula": "LiZrPtTl", "space_group": "F-43m", "property": "band gap", "method": {"name": "HSE06, without phonons or spin–orbit coupling, but for the values that name the coupling", "program": "dft", "known_error": "In our tests on nine compounds of Pd, Pt or Ir without moments, none an oxide, fluoride or chloride, HSE06 missed the measured gap by 0.3 eV on average, either way."}, "notes": ["HSE06's band edges were sought on its k-mesh, at points where the ground state's bands lie at or near their edges, and where its own levels pointed to a narrower gap. So a place that symmetry doesn't fix is usually taken from those bands, and is only rough.", "The change that spin–orbit coupling makes to the gap is from HSE06 made self-consistent with it.", "Coordinates of k are in the reciprocal axes of the conventional cell."], "values": {"band_gap_eV": 1.28, "gap_type": "indirect", "valence_top_at": "near k = (0.24, 0.24, 0)", "conduction_bottom_at": "X", "least_direct_gap_eV": 2.08, "least_direct_gap_at": "X", "band_gap_with_spin_orbit_eV": 1.31, "least_direct_gap_with_spin_orbit_eV": 2.05}, "structure": {"cell": {"a": 6.553}, "sites": [["Li", "4a", 0, 0, 0], ["Zr", "4c", 0.25, 0.25, 0.25], ["Pt", "4b", 0.5, 0.5, 0.5], ["Tl", "4d", 0.75, 0.75, 0.75]], "relaxed_in": "r²SCAN", "starting_structure": "a calculated one from the Open Quantum Materials Database"}, "ground_state": {"method": "r²SCAN", "program": "dft", "energy_above_hull_meV_per_atom": 78, "band_gap_eV": 1.11, "band_gap_with_spin_orbit_eV": 1.12, "magnetic_order": "none"}, "run_times": {"this_property": ["HSE06 single point with band energies, 2 runs (4 atoms): 6 s (4×4×4 k-mesh, bands at 1 k-point) and 11 s (6×6×6 k-mesh, bands at 4 k-points) on 16 vCPUs (Intel Xeon).", "HSE06+SOC single point with band energies (4 atoms, 4×4×4 k-mesh, bands at 1 k-point): 17 s on 16 vCPUs (Intel Xeon).", "Together these used 9.1 vCPU-minutes."]}}